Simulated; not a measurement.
{"material": "Im-3m Mo(110) on P6₃/mmc Tc(10-10)", "family": "joints between two conductors", "design": {"substrate": "Tc", "film": "Mo", "fit": 1}, "method": "One abrupt interface between two stoichiometric slabs in vacuum, at 0 K, with the film strained to the substrate. Indices are on the axes of each space group's standard setting. Each crystal was relaxed beforehand in r²SCAN+rVV10 in VASP. The learned potential PET-MAD ranked its faces and endings, and with D3 chose the arrangement, and but for magnetic metals and some other magnets set the film's thinning and inner displacements and each slab's far face, which DFT holds as they are. r²SCAN+rVV10 in our DFT code (PAW, 480 eV, dipole correction) relaxed up to 6 Å on each side of the interface, and the same atoms of each slab alone, for up to three pairs of endings. The values are those of the pair with the highest work of separation less the cost of its two cuts, which is the potential's less what the bare slabs gain in DFT.", "check_against_measurements": {"summary": "The works were compared with published values for 30 pairs. The 6 pairs of solid elements, whose values rest on estimated surface energies, were 0.27 J/m² off (root mean square), but the 24 of a metal on a carbide, nitride or boride, mostly measured as liquid drops and then raised by 28% (the median by which the solid metals' calculated surface energies exceed their liquids' measured surface tensions), were 1.3 J/m² too high on average, and their differences hardly beat predicting none (1.15 against 1.26 J/m²). The work functions of 41 faces, nearly all of elements, were 0.31 eV off, and 0.11 eV too low on average. Works between other compounds, and the distance, are unchecked. About a fifth of the library was added after this comparison: most of its magnets, ordered alloys and semimetals, every crystal of over 24 atoms, and those with Pr, Nd or a noble gas.", "properties": {"work of separation": {"bar": "missed, with an error in a change of 1.18 J/m², against a bar of 0.45 and 1.44 for predicting no change", "least_change_taken_as_resolved": "1.45 J/m²"}, "contact potential": {"bar": "missed, with an error in a change of 0.41 eV, against a bar of 0.30 and 0.82 for predicting no change", "least_change_taken_as_resolved": "0.45 eV"}}}, "warnings": ["Nothing tests how far the two crystals would react in time, or whether this interface could be grown. Other faces, endings or oxygen contents can give very different values."], "substrate": {"formula": "Tc", "space_group": "P6_3/mmc", "lattice_lengths_A": [2.733, 2.733, 4.377], "face": "(10-10)", "cells_in_the_ending": 1, "outer_planes_before_relaxing": "Tc, Tc at 0.8 Å, Tc at 2.4 Å", "bare_work_function_eV": 4.59}, "film": {"formula": "Mo", "space_group": "Im-3m", "lattice_lengths_A": [3.149, 3.149, 3.149], "face": "(110)", "cells_in_the_ending": 1, "outer_planes_before_relaxing": "Mo, Mo at 2.2 Å", "note": "The lattice lengths are the unstrained crystal's, and the bare levels the strained film's.", "bare_work_function_eV": 4.74}, "fit": "7 cells of Mo(110) on 4 of Tc(10-10), with [1-13] along [1-21-3], in 47.8 Å² and 82 atoms; the film is strained by +0.4% and −2.9% in the plane and +1.0% along its normal", "values": {"work_of_separation_J_per_m2": 5.43, "shortest_distance_across_A": 2.4, "contact_potential_eV": 0.15}, "standard_errors": {}, "definitions": {"work_of_separation_J_per_m2": "The energy to part the interface into two relaxed slabs, with the film still strained.", "shortest_distance_across_A": "The shortest distance between an atom of the substrate and one of the film.", "contact_potential_eV": "The film's work function less the substrate's, on the bare faces that join."}, "search": ["the learned potential PET-MAD, with D3's dispersion, relaxed 32 placings, and has a work of separation of 5.77 J/m² for this one", "Tc ends, before relaxing and in one cell of its face, in Tc, Tc at 0.8 Å, Tc at 2.4 Å"], "other_endings": [], "bonding": "shortest distance across 2.40 Å (Mo–Tc, the film's atom first); contacts within 1.17 times their covalent radii and 0.7 Å of both atoms' shortest: Mo–Tc 39.7 per nm² at 2.40–3.16 Å", "structure": {"cell_A": [[2.733, 4.376, 0.0], [-8.2, 4.376, 0.0], [0.0, 0.0, 38.4]], "symbols": "Tc Tc Tc Tc Tc Tc Tc Tc Tc Tc Tc Tc Tc Tc Tc Tc Tc Tc Tc Tc Tc Tc Tc Tc Tc Tc Tc Tc Tc Tc Tc Tc Tc Tc Tc Tc Tc Tc Tc Tc Mo Mo Mo Mo Mo Mo Mo Mo Mo Mo Mo Mo Mo Mo Mo Mo Mo Mo Mo Mo Mo Mo Mo Mo Mo Mo Mo Mo Mo Mo Mo Mo Mo Mo Mo Mo Mo Mo Mo Mo Mo Mo", "substrate_atoms": 40, "positions_from_the_learned_potential_A": [[-5.47, 3.28, 7.57], [-4.1, 5.47, 8.24], [-4.1, 7.66, 9.79], [-5.47, 5.47, 10.59], [-5.47, 3.28, 12.2], [-4.1, 5.49, 12.96], [-4.09, 7.67, 14.61], [-5.47, 5.47, 15.31], [-5.41, 3.36, 17.03], [-4.03, 5.57, 17.59], [-2.74, 3.28, 7.57], [-1.36, 5.47, 8.24], [-4.1, 3.28, 9.79], [-2.73, 5.47, 10.59], [-2.73, 3.28, 12.2], [-1.36, 5.47, 12.96], [-4.12, 3.3, 14.53], [-2.72, 5.5, 15.28], [-2.73, 3.29, 16.79], [-1.37, 5.47, 17.58], [-5.47, 7.66, 7.57], [-6.83, 5.47, 8.24], [1.37, 3.28, 9.79], [-0.0, 1.09, 10.59], [-5.47, 7.66, 12.2], [-6.83, 5.47, 12.98], [1.36, 3.28, 14.6], [-0.0, 1.1, 15.31], [-5.47, 7.66, 16.91], [-6.84, 5.48, 17.64], [-0.0, 3.28, 7.57], [-1.36, 1.09, 8.24], [-1.37, 3.28, 9.79], [-0.0, 5.47, 10.59], [-0.0, 3.28, 12.2], [-1.36, 1.07, 12.96], [-1.35, 3.27, 14.53], [-0.01, 5.45, 15.28], [-0.04, 3.23, 17.01], [-1.44, 1.02, 17.58], [-2.93, 1.72, 30.83], [-0.39, 4.53, 28.67], [-2.93, 1.72, 26.42], [-0.39, 4.54, 24.18], [-2.92, 1.73, 21.94], [-0.36, 4.54, 19.76], [-4.88, 3.59, 30.83], [-2.34, 6.41, 28.67], [-4.88, 3.59, 26.42], [-2.34, 6.4, 24.18], [-4.88, 3.56, 21.95], [-2.38, 6.39, 19.76], [-2.54, 4.84, 30.83], [-2.73, 3.28, 28.67], [-2.54, 4.84, 26.42], [-2.73, 3.28, 24.18], [-2.54, 4.82, 21.94], [-2.73, 3.28, 19.48], [-6.83, 5.47, 30.83], [-7.03, 3.9, 28.67], [-6.83, 5.47, 26.42], [-7.02, 3.9, 24.19], [-6.83, 5.47, 21.97], [-7.05, 3.84, 19.64], [-4.49, 6.72, 30.83], [-4.68, 5.15, 28.67], [-4.49, 6.72, 26.42], [-4.68, 5.15, 24.19], [-4.51, 6.72, 21.96], [-4.77, 5.06, 19.82], [-0.59, 2.97, 30.83], [-0.78, 1.4, 28.67], [-0.58, 2.97, 26.42], [-0.78, 1.41, 24.18], [-0.59, 3.0, 21.94], [-0.7, 1.5, 19.82], [1.76, 4.22, 30.83], [1.56, 2.65, 28.67], [1.76, 4.22, 26.42], [1.56, 2.66, 24.19], [1.78, 4.22, 21.96], [1.58, 2.72, 19.64]], "relaxed_positions_A": [[-5.47, 3.28, 7.57], [-4.1, 5.47, 8.24], [-4.1, 7.66, 9.79], [-5.47, 5.47, 10.59], [-5.47, 3.28, 12.2], [-4.1, 5.49, 12.96], [-4.1, 7.65, 14.61], [-5.48, 5.44, 15.29], [-5.39, 3.37, 17.02], [-4.04, 5.59, 17.59], [-2.74, 3.28, 7.57], [-1.36, 5.47, 8.24], [-4.1, 3.28, 9.79], [-2.73, 5.47, 10.59], [-2.73, 3.28, 12.2], [-1.37, 5.47, 12.97], [-4.11, 3.28, 14.54], [-2.73, 5.5, 15.28], [-2.73, 3.28, 16.79], [-1.37, 5.47, 17.59], [-5.47, 7.66, 7.57], [-6.83, 5.47, 8.24], [1.37, 3.28, 9.79], [-0.0, 1.09, 10.59], [-5.47, 7.66, 12.2], [-6.83, 5.47, 12.96], [1.37, 3.29, 14.61], [0.02, 1.12, 15.3], [-5.47, 7.66, 16.91], [-6.83, 5.47, 17.64], [-0.0, 3.28, 7.57], [-1.36, 1.09, 8.24], [-1.37, 3.28, 9.79], [-0.0, 5.47, 10.59], [0.0, 3.28, 12.2], [-1.37, 1.07, 12.96], [-1.35, 3.28, 14.54], [-0.01, 5.44, 15.28], [-0.07, 3.19, 17.02], [-1.43, 0.97, 17.59], [-2.93, 1.72, 30.85], [-0.39, 4.53, 28.69], [-2.93, 1.72, 26.44], [-0.39, 4.53, 24.2], [-2.93, 1.74, 21.95], [-0.35, 4.55, 19.74], [-4.88, 3.59, 30.85], [-2.34, 6.4, 28.69], [-4.88, 3.59, 26.44], [-2.34, 6.41, 24.2], [-4.88, 3.57, 21.95], [-2.38, 6.39, 19.74], [-2.54, 4.84, 30.85], [-2.73, 3.28, 28.69], [-2.54, 4.84, 26.44], [-2.73, 3.28, 24.2], [-2.54, 4.83, 21.95], [-2.73, 3.28, 19.42], [-6.84, 5.47, 30.85], [-7.03, 3.9, 28.69], [-6.83, 5.47, 26.44], [-7.02, 3.9, 24.2], [-6.83, 5.47, 21.97], [-7.05, 3.82, 19.62], [-4.49, 6.72, 30.85], [-4.69, 5.15, 28.69], [-4.49, 6.72, 26.44], [-4.69, 5.16, 24.19], [-4.51, 6.72, 21.96], [-4.77, 5.05, 19.81], [-0.59, 2.97, 30.85], [-0.78, 1.4, 28.69], [-0.59, 2.97, 26.44], [-0.78, 1.4, 24.19], [-0.59, 3.0, 21.95], [-0.69, 1.52, 19.81], [1.75, 4.22, 30.85], [1.56, 2.65, 28.69], [1.76, 4.22, 26.44], [1.56, 2.66, 24.2], [1.78, 4.22, 21.96], [1.58, 2.74, 19.62]], "largest_force_eV_per_A": 0.058}, "run_times": ["structure search with the learned potential PET-MAD and D3 (82 atoms): 117 s on 16 vCPUs (AMD EPYC).", "r²SCAN+rVV10 relaxation of a slab in our DFT code, 3 runs (40 to 82 atoms): 92 to 380 s each on 16 vCPUs (AMD EPYC, Intel Xeon).", "r²SCAN+rVV10 single point of a slab in our DFT code, 3 runs (40 to 82 atoms): 47 to 219 s each on 16 vCPUs (Intel Xeon)."]}